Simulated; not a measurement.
{"property": "binding energies and charge levels of a defect pair", "host": "wurtzite AlN", "formula": "AlN", "space_group": "P6_3mc", "defect": "Zr on a site of Al next to an interstitial H", "symbol": "Zr_Al–H_i", "method": "The defects' values and the gaps are calculated by DFT, and not measured. The main ones are the hybrid HSE06's, with PBE0's and r²SCAN's beside them where those were obtained. The program is the DFT code, a plane-wave PAW code, at 420 eV, with one mean-value k-point in each supercell. In every functional the cell is held at r²SCAN's lattice, and the host's sites and the distances between them are r²SCAN's. At each charge r²SCAN relaxed many starts in the small cell (sites, bonds made or broken, spins and random moves), and the best of those in the main cell. HSE06 then relaxed the best few at the charges that might be stable, with further starts where a carrier might settle on one atom. PBE0, whose gap is wider, relaxed HSE06's lowest states again. Charged cells have Kumagai and Oba's correction (Phys. Rev. B 89, 195205), by our own code, with the static permittivity. Band edges are the perfect crystal's in the same functional, a hybrid's from a coarse mesh plus r²SCAN's change to a fine one, and they aren't shifted to the measured gap. As a check of the size, r²SCAN's lowest structures were relaxed again in the large cell. There is no spin–orbit coupling, dispersion term or vibrational energy. Each run's spin is collinear and fixed. Open shells with no net spin were tried only on dangling bonds in a covalent crystal, or where some moments had turned over by themselves. Holes on separate anions were mostly tried only with parallel spins, so their net spin is undecided.", "known_error": "Against 60 measured levels of pairs, most of them in Si and none a deep one in an oxide, this method's HSE06 missed by 0.09 eV on average and by at most 0.42, so close levels or spins may be in the wrong order, and 14 of the 60 came out metastable or at or beyond a band's edge. Against 18 measured binding energies HSE06 missed by 0.21 eV on average and by at most 0.74, nearly always binding too strongly. Other functionals' values weren't checked against measurements. Levels in wide-gap oxides and nitrides are probably less sure, since they move with the share of exact exchange. The large cell moved about 95% of r²SCAN's levels and bindings by 0.09 eV or less, though it tends to move a layered host's further. Searching 61 defects again, with three times the random moves, found a lower state in HSE06 for 5 of them, by 0.2 to 0.5 eV, and at 7 of 183 stable charges.", "definitions": "The two parts are nearest neighbours of their kinds of site, and an interstitial lies beside its partner or on an atom beside it. A binding energy is the separate parts' energy less the pair's, so it's positive where they attract. At a fixed charge the parts share it in the cheapest way that their counted states allow, which may leave a hole (h⁺) or an electron (e⁻) to the crystal. At a given Fermi level each has its own stable charge, and electrons come and go at that level. A neutral defect is the lowest of its neutral state and its charged ones with their carriers given to the crystal, at the band's edge or self-trapped. Each charge has the lowest sites, shape and spin that were found for it, so a level may join states on unlike sites. Levels are thermodynamic. Stable charges, structures and unlabelled values are HSE06's. A level at or just beyond an edge is of a localised state, and may lie inside the real gap, above all where HSE06's is too narrow. Another functional's values are for the same charges, from its own valence band, and may lie outside its own gap. They're left out where no such state was obtained in it, or its lowest isn't counted. A state isn't counted if a carrier has over 30% of its weight spread on the far half of the atoms, so shallow, hydrogen-like levels are missing, and such a donor or acceptor shows as charged across the gap. Nor is one in which the host breaks down at an extreme charge, by joining its anions with more holes than the parts bring or by further atoms leaving their sites, though most that have a milder charge's shape do count, as do most pairs with v_O at +2. Such states weren't searched in full. A state's energy is its cell's less the perfect cell's, with its electrons exchanged at the valence band's top and no reservoir for its atoms. Its nearest atoms are in Å from its middle. An atom's moment is the spin in its share of the cell, which can be a neighbour's dangling bond's. A small v is a vacancy.", "notes_with_values_in_HSE06_unless_they_name_another_method": [], "band_gap_eV": {"HSE06": 5.6, "PBE0": 6.32, "r2SCAN": 4.88}, "binding_energies": {"at_fixed_charge": [{"reaction": "Zr_Al(+1) + H_i(+1) → Zr_Al–H_i(+2)", "binding_eV": {"HSE06": -0.33, "PBE0": -0.33, "r2SCAN": -0.32, "r2SCAN_in_the_large_cell": -0.32}}, {"reaction": "Zr_Al(+1) + H_i(-1) → Zr_Al–H_i(0)", "binding_eV": {"HSE06": 1.32, "PBE0": 1.32, "r2SCAN": 1.3, "r2SCAN_in_the_large_cell": 1.29}}, {"reaction": "Zr_Al(0) + H_i(-1) → Zr_Al–H_i(-1)", "binding_eV": {"HSE06": 0.79, "PBE0": 0.79, "r2SCAN": 0.79, "r2SCAN_in_the_large_cell": 0.78}}], "by_fermi_level_in_HSE06": [{"fermi_level": "the valence band's top", "reaction": "Zr_Al(+1) + H_i(+1) → Zr_Al–H_i(+2)", "binding_eV": {"HSE06": -0.33}}, {"fermi_level": "mid-gap", "reaction": "Zr_Al(+1) + H_i(+1) + 2 e⁻ → Zr_Al–H_i(0)", "binding_eV": {"HSE06": 0.45}}, {"fermi_level": "the conduction band's bottom", "reaction": "Zr_Al(-1) + H_i(-1) → Zr_Al–H_i(-1) + e⁻", "binding_eV": {"HSE06": 0.44}}], "between_neutral_defects_in_HSE06": {"binding_eV": {"HSE06": 3.52}, "with_their_carriers_in_the_crystal": []}}, "stable_charges_in_HSE06": [2, 0, -1], "charge_transition_levels": [{"transition": "(+2/0)", "above_valence_band_eV": {"HSE06": 2.41, "PBE0": 2.79, "r2SCAN": 1.8, "r2SCAN_in_the_large_cell": 1.81}, "below_conduction_band_in_HSE06_eV": 3.19}, {"transition": "(0/-1)", "above_valence_band_eV": {"HSE06": 5.12, "PBE0": 5.5, "r2SCAN": 4.59, "r2SCAN_in_the_large_cell": 4.57}, "below_conduction_band_in_HSE06_eV": 0.47}], "levels_of_metastable_charges_between": [{"transition": "(+2/+1)", "above_valence_band_eV": {"HSE06": 3.48, "r2SCAN": 2.75}, "below_conduction_band_in_HSE06_eV": 2.12}, {"transition": "(+1/0)", "above_valence_band_eV": {"HSE06": 1.34, "r2SCAN": 0.85}, "below_conduction_band_in_HSE06_eV": 4.26}], "levels_at_or_just_beyond_an_edge_in_HSE06": [{"transition": "(-1/-2)", "above_valence_band_eV": {"HSE06": 5.84, "r2SCAN": 5.24}, "below_conduction_band_in_HSE06_eV": -0.24}], "parts_alone": {"Zr_Al": {"stable_charges_in_HSE06": [1, 0, -1], "charge_transition_levels": [{"transition": "(+1/0)", "above_valence_band_eV": {"HSE06": 4.59, "PBE0": 4.97, "r2SCAN": 4.07, "r2SCAN_in_the_large_cell": 4.07}, "below_conduction_band_in_HSE06_eV": 1.01}, {"transition": "(0/-1)", "above_valence_band_eV": {"HSE06": 5.25, "PBE0": 5.64, "r2SCAN": 4.66, "r2SCAN_in_the_large_cell": 4.64}, "below_conduction_band_in_HSE06_eV": 0.35}]}, "H_i": {"stable_charges_in_HSE06": [1, -1], "charge_transition_levels": [{"transition": "(+1/-1)", "above_valence_band_eV": {"HSE06": 3.23, "PBE0": 3.61, "r2SCAN": 2.62, "r2SCAN_in_the_large_cell": 2.62}, "below_conduction_band_in_HSE06_eV": 2.37}], "levels_of_metastable_charges_between": [{"transition": "(+1/0)", "above_valence_band_eV": {"HSE06": 4.07, "r2SCAN": 3.36}, "below_conduction_band_in_HSE06_eV": 1.53}, {"transition": "(0/-1)", "above_valence_band_eV": {"HSE06": 2.39, "r2SCAN": 1.87}, "below_conduction_band_in_HSE06_eV": 3.2}]}}, "states": [{"method": "HSE06", "charge": 2, "stable_for_fermi_levels_eV": [0.0, 2.41], "net_spin_μB": 0, "structure": "One Zr lies on a 4-fold site of Al, with 5 N at 2.01 to 2.86 Å. One H lies between the sites, with 1 N at 1.03 Å. Those two atoms are 3.14 Å apart.", "energy_eV": {"HSE06": -3666.682}, "of_which_Kumagai_Oba_correction_eV": 1.125, "nearest_atoms": ["Zr 1.31 0.75 0.43", "H -1.31 -0.75 -0.43", "N -0.45 -0.27 -0.14", "N 3.03 -0.17 -0.06", "N 1.37 2.70 -0.06", "Al -1.89 0.88 0.64", "Al -0.18 -2.08 0.63", "N 1.36 0.78 2.48", "N -3.30 -0.12 -0.03", "Al -0.21 -0.13 -2.16", "N -1.75 -2.81 -0.02", "Al -3.31 -1.92 0.59", "Al -3.31 -0.10 -1.95", "Al -1.75 -2.83 -1.94"], "next_state_found": {"method": "HSE06", "higher_by_eV": {"HSE06": 0.24}, "net_spin_μB": 0, "structure": "One Zr lies on a 4-fold site of Al, with 5 N at 2.02 to 2.87 Å. One H lies between the sites, with 1 N at 1.03 Å. Those two atoms are 2.83 Å apart."}}, {"method": "HSE06", "charge": 1, "stable_for_fermi_levels_eV": null, "net_spin_μB": 1, "structure": "One Zr lies on a 4-fold site of Al, with 5 N at 2.04 to 2.90 Å and 1 H at 2.09 Å. One H lies between the sites, with 3 Al at 2.01 to 2.38 Å, 4 N at 2.04 to 2.29 Å and 1 Zr at 2.09 Å. Those two atoms are 2.09 Å apart. Its largest moments, in μB, are 0.49 on H.", "energy_eV": {"HSE06": -3663.202}, "of_which_Kumagai_Oba_correction_eV": 0.356}, {"method": "HSE06", "charge": 0, "stable_for_fermi_levels_eV": [2.41, 5.12], "net_spin_μB": 0, "structure": "One Zr lies on a 4-fold site of Al, with 1 H at 1.86 Å and 5 N at 2.04 to 2.92 Å. One H lies between the sites, with 2 Al at 1.81 to 1.82 Å and 1 Zr at 1.86 Å. Those two atoms are 1.86 Å apart.", "energy_eV": {"HSE06": -3661.862}, "of_which_Kumagai_Oba_correction_eV": 0, "nearest_atoms": ["Zr -0.75 -0.43 -0.35", "H 0.75 0.43 0.35", "Al 2.25 -0.41 -0.23", "Al 0.78 2.16 -0.22", "N 0.87 -1.51 -0.97", "N -0.87 1.51 -0.96", "N -0.85 -0.49 1.75", "N -2.52 -1.45 -0.89", "N 2.37 1.37 -0.91", "N 2.32 -0.48 1.69", "N 0.75 2.26 1.70", "Al 2.30 1.32 2.25", "Al 0.76 -1.37 2.27", "Al -0.80 1.35 2.27"]}, {"method": "HSE06", "charge": -1, "stable_for_fermi_levels_eV": [5.12, 5.6], "net_spin_μB": 1, "structure": "One H lies between the sites, with 2 Al at 1.77 to 1.78 Å and 1 Zr at 1.85 Å. One Zr lies on a 4-fold site of Al, with 1 H at 1.85 Å and 5 N at 2.09 to 2.81 Å. Those two atoms are 1.85 Å apart. Its largest moments, in μB, are 0.51 on Zr.", "energy_eV": {"HSE06": -3656.738}, "of_which_Kumagai_Oba_correction_eV": 0.052, "nearest_atoms": ["H 0.74 0.42 0.37", "Zr -0.74 -0.42 -0.37", "Al 2.20 -0.42 -0.17", "Al 0.74 2.12 -0.16", "N 0.91 -1.62 -0.86", "N -0.94 1.60 -0.86", "N -2.59 -1.50 -0.85", "N -0.84 -0.49 1.85", "N 2.38 1.37 -0.83", "N 2.31 -0.49 1.77", "N 0.73 2.25 1.77", "Al 2.27 1.31 2.32"], "next_state_found": {"method": "HSE06", "higher_by_eV": {"HSE06": 0.27}, "net_spin_μB": 1, "structure": "One Zr lies 0.36 Å from a 4-fold site of Al, with 1 H at 2.00 Å and 5 N at 2.08 to 2.73 Å. One H lies between the sites, with 3 Al at 1.86 to 2.08 Å, 1 Zr at 2.00 Å and 3 N at 2.21 to 2.23 Å. Those two atoms are 2.00 Å apart. Its largest moments, in μB, are 0.56 on Zr."}}, {"method": "HSE06", "charge": -2, "stable_for_fermi_levels_eV": null, "net_spin_μB": 2, "structure": "One Zr lies 0.33 Å from a 4-fold site of Al, with 1 H at 1.89 Å and 5 N at 2.18 to 2.71 Å. One H lies between the sites, with 2 Al at 1.78 Å and 1 Zr at 1.89 Å. Those two atoms are 1.89 Å apart. Its largest moments, in μB, are 0.96 on Zr, 0.10 on H, 0.10 on N and 0.10 on N.", "energy_eV": {"HSE06": -3650.903}, "of_which_Kumagai_Oba_correction_eV": 0.502}, {"method": "HSE06", "charge": -3, "stable_for_fermi_levels_eV": null, "net_spin_μB": 3, "structure": "One H lies between the sites, with 2 Al at 1.79 to 1.80 Å and 1 Zr at 1.86 Å. One Zr lies on a 4-fold site of Al, with 1 H at 1.86 Å, 4 N at 2.22 to 2.30 Å and 1 Al at 2.86 Å. Those two atoms are 1.86 Å apart. Of the host's other atoms, these have drawn together: Al–N from 3.08 to 2.24 Å. Its largest moments, in μB, are 1.25 on Zr, 0.15 on Al, 0.14 on H, 0.12 on N, 0.12 on N and 0.11 on N.", "energy_eV": {"HSE06": -3644.469}, "of_which_Kumagai_Oba_correction_eV": 1.27}], "search": {"charges_tried": [-4, -3, -2, -1, 0, 1, 2, 3, 4], "r2SCAN_relaxations_in_the_small_cell": 556, "r2SCAN_relaxations_in_the_main_cell": 57, "HSE06_relaxations": 18}, "host_crystal": {"lattice": "relaxed in r²SCAN", "primitive_cell_Å": ["3.1066 0.0000 0.0000", "-1.5533 2.6904 0.0000", "0.0000 0.0000 4.9785"], "atoms_Å": ["Al 0.0000 1.7936 0.0010", "Al 1.5533 0.8968 2.4902", "N 0.0000 1.7936 1.9008", "N 1.5533 0.8968 4.3900"], "static_permittivity_in_r2SCAN_xx_yy_zz": [7.7, 7.7, 9.1], "supercells": {"small": {"atoms": 72, "nearest_image_Å": 9.6}, "main": {"atoms": 160, "nearest_image_Å": 12.4, "matrix": [[-4, 0, 0], [1, -2, 2], [2, 5, 0]], "k_point": [0.188, 0.145, 0.25]}, "large": {"atoms": 320, "nearest_image_Å": 15.9}}}, "run_times": ["search of many r²SCAN relaxations, four at a time, in the small cell, 13 runs (72 to 73 atoms): 355 to 1,204 s each on 16 vCPUs (AMD EPYC).", "r²SCAN relaxation, in the main cell, 58 runs: 26 to 272 s each on 8 vCPUs (AMD EPYC, Intel Xeon).", "HSE06 band edges, in the primitive cell (4 atoms): 8 s on 32 vCPUs (AMD EPYC).", "r²SCAN band edges, in the primitive cell, 2 runs (4 atoms): 6 to 10 s each on 32 vCPUs (AMD EPYC).", "HSE06 relaxation, in the main cell, 19 runs: 5 to 19 s each on one H100.", "r²SCAN relaxation, in the large cell: 29 s on 32 vCPUs (AMD EPYC).", "r²SCAN relaxation, in the large cell, 3 runs: 5 to 7 s each on one H100.", "PBE0 relaxation, in the main cell, 4 runs: 4 to 7 s each on one H100.", "PBE0 band edges, in the primitive cell (4 atoms): 9 s on 32 vCPUs (AMD EPYC)."]}